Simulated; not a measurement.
{"formula": "Nb4CuSi", "space_group": "P4/mcc", "property": "surface energy and work function", "of": {"face": "(1 0 0)", "terminations": ["Cu, with Nb at 0.99 Å beneath it as cut", "Nb, with Nb at 1.13 Å and Si at 2.12 Å beneath it as cut"]}, "method": {"name": "r²SCAN on a slab", "program": "dft", "known_error": "In our r²SCAN tests, work functions were 0.2 eV too low on average and up to 0.7 (37 faces of 16 crystals), and five elements' mean surface energies within 21% of measurement; compounds' are untested."}, "notes": ["The surface stress is rough: in our test on one face of a metal, it went from 0.8 to 1.9 N/m with the mesh and the thickness.", "The cut breaks 32.0 Nb–Nb (2.79 to 3.31 Å) and 25.6 Nb–Cu (2.66 Å) bonds per nm², for the two new faces together.", "The slab's two sides differ, so its energy and stress are their means, and any pair of numbers is in the order of the terminations.", "The slab is bare and stoichiometric. A learned potential (PET-OMat) chose its cut and starting positions, from which r²SCAN relaxed it, with its middle held. A reconstruction may have been missed, and no other thickness was tried."], "structure": {"cell": {"a": 6.21, "c": 5.029}, "sites": [["Nb", "8m", 0.1591, 0.3417, 0], ["Cu", "2a", 0, 0, 0.25], ["Si", "2c", 0.5, 0.5, 0.25]], "relaxed_in": "r²SCAN", "starting_structure": "a calculated one from the Materials Project", "slab": {"atoms": 24, "thickness_A": 12.4, "surface_cell": {"a": 5.03, "b": 6.21, "gamma": 90.0}}}, "values": {"mean_surface_energy_J_per_m2": 2.47, "work_function_eV": [4.25, 3.82], "mean_tensile_surface_stress_averaged_over_directions_N_per_m": 3.8, "outer_atoms_move_out_from_slab_middle_A": [{"Cu": 0.01}, {"Nb": -0.16}]}, "ground_state": {"method": "r²SCAN", "program": "dft", "energy_above_hull_meV_per_atom": 52, "magnetic_order": "none"}, "notes_on_the_results": {"notes": ["Another cut of this face gives 2.46 J/m²."]}, "run_times": {"this_property": ["The learned potential PET-OMat, first guess at the structure, which DFT may not use (12 atoms): 7 s on 4 vCPUs (Intel Xeon).", "The learned potential PET-OMat, screening and relaxations of candidate slabs, 4 runs (at most 112 atoms): from 38 s (1 face) to 2.5 min (13 faces) on 16 vCPUs, summing to 4.7 min.", "r²SCAN relaxation in a fixed cell, 5 runs (cell with vacuum): from 41 s (36 atoms, 36 k-points, 5 steps) to 3.2 min (72 atoms, 18 k-points, 8 steps) on 16 vCPUs (AMD EPYC), summing to 6.7 min.", "r²SCAN single point, 6 runs: from 27 s (24 atoms, 585 k-points) to 2.4 min (72 atoms, 45 k-points, cell with vacuum) on 16 vCPUs (AMD EPYC), summing to 5.8 min.", "r²SCAN single point, 2 runs (12 atoms): 32 s (1,089 k-points) and 47 s (1,053 k-points) on 4 vCPUs.", "r²SCAN single point, 2 runs: 28 s (12 atoms, 1,155 k-points) and 29 s (24 atoms, 605 k-points) on 16 vCPUs.", "r²SCAN single point (36 atoms, 81 k-points, cell with vacuum): 4 s on one H100 GPU.", "r²SCAN relaxation in a fixed cell (36 atoms, 36 k-points, cell with vacuum, 6 steps): 37 s on 16 vCPUs (Intel Xeon).", "Together these used 5.1 vCPU-hours and 4 s of an H100.", "These runs were for 6 cuts of its faces together."]}}